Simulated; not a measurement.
{"formula": "CuF", "space_group": "F-43m", "property": "relaxed structure and ground state", "method": {"name": "rVV10", "program": "VASP 6.6.1", "in_general": "The crystal is relaxed with density functional theory in VASP, a plane-wave PAW code, using rVV10, a nonlocal van der Waals functional, with spin. DFT starts from a learned potential's guess (PET-MAD or PET-OMat) where that lies near the starting structure, and from the starting structure too where the guess goes far. A few collinear magnetic orders are tried wherever a moment survives, and the relaxation keeps the starting symmetry unless such an order lowers it. All this is at 0 K, for perfectly ordered crystals, without zero-point energy, spin–orbit coupling or a Hubbard U. VASP gives the energies, forces and stresses, and our own optimiser moves the atoms and the cell, with the stress corrected for the finite cutoff.", "caveats": ["The ground state's runs didn't search the filling of the open d or f shell, so a state of lower energy, perhaps with a gap, may have been missed.", "This zinc-blende CuF rests on an early report, and its existence is doubted."]}, "caution": "Some of these results are doubtful; see the notes after them.", "values": {"volume_Å3_per_atom": 14.33, "density_g_per_cm3": 4.78, "formation_energy_eV_per_atom": -0.908, "band_gap_eV": 0.0, "magnetic_order": "ferromagnetic", "net_spin_moment_μB_per_formula_unit": 0.07, "largest_atomic_spin_moment_μB": 0.06}, "structure": {"cell": {"a": 4.858}, "sites": [["Cu", "4a", 0, 0, 0], ["F", "4c", 0.25, 0.25, 0.25]], "relaxed_in": "rVV10", "starting_structure": "a calculated one from the Materials Project", "before_relaxation": {"space_group": "F-43m", "cell": {"a": 4.847}, "sites": [["Cu", "4a", 0, 0, 0], ["F", "4c", 0.25, 0.25, 0.25]]}}, "notes_on_the_results": {"notes": ["Relaxed CuF: space group F-43m, 2 atoms in the primitive cell, 14.33 Å³ per atom, 4.78 g/cm³", "Neighbours: Cu has 4 F at 2.10 Å [CuF₄ tetrahedron]. F has 4 Cu at 2.10 Å. The shortest Cu–Cu distance is 3.44 Å.", "Formation energy: −0.908 eV per atom, from fcc Cu (space group Fm-3m) and F₂ molecules.", "Magnetism: undecided, since the lowest states are too close to rank with confidence. The results here are for one of them, which is ferromagnetic, with a net moment of 0.07 μB per formula unit (μ₀M = 0.029 T). The moments within atomic spheres, whose radii are about 0.4 of each atom's shortest bond and so grow with it, are Cu 0.06 μB.", "This is the lowest state found from four collinear starts. On the structure relaxed from parallel spins, rougher runs with fewer k-points give the states these energies in meV per Cu: parallel, 0; no moments, +0.2. With each relaxed and with the full k-points, the best other state lies 0.4 meV per Cu higher.", "Band gap (rVV10): none, so it is a metal. The density of states at the Fermi level, averaged over about 0.1 eV, is 0.83 per eV per atom. Its spin polarisation is 45%, in favour of the minority spin."]}, "run_times": {"this_calculation": ["The learned potential PET-MAD, first guess at the structure, which DFT may not use (2 atoms): 13 s on 4 vCPUs (Intel Xeon).", "VASP, rVV10 single point, 7 runs (light settings): from 7 s (2 atoms, 432 k-points) to 25 s (4 atoms, 256 k-points, spin-polarised) on 16 vCPUs, summing to 1.9 min.", "The learned potential PET-OMat, finite-difference Hessian to precondition DFT's relaxation, 4 runs (2 atoms): 8 to 11 s each on 4 vCPUs (Intel Xeon), summing to 37 s.", "VASP, rVV10 relaxation, 4 runs (2 atoms, 3 steps): from 43 s (12×12×12 k-mesh, spin-polarised) to 82 s (16×16×16 k-mesh, spin-polarised) on 16 vCPUs, summing to 3.6 min.", "VASP, rVV10 single point with band energies (2 atoms, 16×16×16 k-mesh, bands at 132 k-points, spin-polarised): 36 s on 16 vCPUs (AMD EPYC).", "Together these used 1.7 vCPU-hours."]}}